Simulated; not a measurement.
{"formula": "BeGeAs2", "space_group": "I-42d", "property": "self-trapping of a carrier as a small polaron", "of": {"carrier": "electron"}, "method": {"name": "r²SCAN supercell at one k-point, searched from several distortions in PBEsol, with the carrier's self-interaction avoided by taking its energy from an orbital of the distorted, neutral cell and its forces from a run with a twentieth of it", "program": "VASP 6.6.1, with our DFT code for the permittivities", "known_error": "In 34 cases in oxides and halides, of which only three were free holes, it agreed with measurement on whether a carrier traps itself."}, "notes": ["A starting distortion around a single atom was calculated for Ge, and for no other element."], "structure": {"cell": {"a": 5.4, "c": 10.849}, "sites": [["Be", "4a", 0, 0, 0], ["Ge", "4b", 0, 0, 0.5], ["As", "8d", 0.2217, 0.25, 0.125]], "relaxed_in": "r²SCAN", "starting_structure": "a calculated one from the Materials Project"}, "values": {"trapping_energy_eV": 0.0}, "ground_state": {"method": "r²SCAN", "program": "our DFT code", "energy_above_hull_meV_per_atom": 0, "magnetic_order": "none"}, "notes_on_the_results": {"notes": ["The supercell has 48 atoms, and its images lie 10.1 Å apart. In that cell, at one mean-value k-point, away from Γ, VASP relaxed two starting distortions with PBEsol, in which none bound the electron, and then the likeliest of them with r²SCAN. In r²SCAN, at that k-point, the undistorted cell's lowest empty orbital is 54% on As, 38% on Ge and 9% on Be, counting only what lies within spheres about the atoms, which would miss much of it if it is s-like.", "No self-trapped electron was found. From the likeliest starting structure it spread too far to count as localised in both functionals, even when the forces that it exerts on the atoms were artificially increased. So the trapping energy is given as 0. A large polaron, wider than the cell, isn't ruled out.", "The remaining notes are on the crystal's structure and ground state.", "At its size, the gap in r²SCAN is typically 20 to 40% too narrow, by our tests, and can be under half the real one."]}, "run_times": {"this_property": ["Our DFT code, r²SCAN single point (8 atoms, 75 k-points): 8 s on 4 vCPUs (AMD EPYC).", "Our DFT code, r²SCAN DFPT Γ-point phonons, permittivity and Born charges with their ground state (8 atoms, 147 k-points, 8×8×8 k-mesh for the density and further k-points of its own for the field's response): 3.5 min on 4 vCPUs (Intel Xeon 6975P-C)."]}}